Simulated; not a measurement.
{"formula": "KPuCl5", "space_group": "C2/c", "property": "magnetic ordering temperature, exchange couplings and magnons", "method": {"name": "r²SCAN+U (U = 1 eV on Pu) fit to collinear orders' energies, with a classical Monte Carlo", "program": "The DFT code and UppASD 6.0.2", "known_error": "Our tests had too few crystals with such spins to give its error."}, "notes": ["These values belong to the calculated collinear order, which may well not be the real one, and another order would have others.", "The couplings are from the energies of collinear orders, with the relaxed crystal held. 13 runs were made, in cells of up to 28 atoms. The k-meshes have 12 to 30 points.", "The Curie–Weiss temperature is much rougher than an ordering temperature, and can have the wrong sign where couplings compete.", "With the same couplings, quantum spins S would have mean-field and Curie–Weiss temperatures (S + 1)/S times as large as these classical ones.", "With a U the couplings and magnons may still be too strong. Classical spins order too low, which can hide that in the temperature.", "The remaining notes are on the crystal's structure and ground state.", "r²SCAN+U can choose the wrong magnetic order, or give one to a crystal that really has none."], "caution": "Some of these results are doubtful; see the notes after them.", "values": {"curie_temperature_K": null}, "structure": {"cell": {"a": 11.974, "b": 8.339, "c": 10.599, "beta": 114.38}, "sites": [["K", "4e", 0, 0.4671, 0.25], ["Pu", "4a", 0, 0, 0], ["Cl", "4e", 0, 0.0747, 0.25], ["Cl", "8f", 0.0742, 0.2907, 1.0021], ["Cl", "8f", 0.217, 0.1094, 0.6186]], "relaxed_in": "r²SCAN+U (U = 1 eV on Pu)", "starting_structure": "a calculated one from the Alexandria database"}, "ground_state": {"method": "r²SCAN+U", "program": "dft", "energy_above_hull_meV_per_atom": 39, "magnetic_order": "ferromagnetic", "kind_of_order_is_decided_in_this_method": false}, "notes_on_the_results": {"notes": ["Because of the f moments of Pu, none of the figures below is given as a value.", "They are fitted to E = −Σ J e·e over pairs of unit vectors, so a positive J favours parallel spins. There are 5 couplings, out to 8.3 Å, which take in those of longer bonds. The fit misses the energies by 0.01 meV per spin, where those energies span 1.9 meV per spin. The spins are Pu 4.0 μB, by the orders' net moments. Spin–orbit coupling is left out, and the functional describes the f moments of Pu badly, so what follows may be far from the truth.", "The chief couplings in meV, each with the first atom's number of such neighbours: Pu–Pu +0.83 (2 at 5.30 Å), +0.04 (2 at 7.30 Å), +0.03 (2 at 7.30 Å), +0.03 (4 at 7.42 Å), +0.03 (2 at 8.34 Å).", "All of one atom's couplings add up to: Pu +1.99 meV.", "In the model this order is stable against every small turn, so no spiral, canting or other order lies lower.", "In a classical Monte Carlo (UppASD) it orders at 3.9 K, against 7.7 K in mean field. The Curie–Weiss temperature is +7.7 K for these classical spins.", "Magnons, by UppASD's linear spin-wave theory without anisotropy: their band is 1.9 meV wide, and the stiffness D of ħω = Dq² is 3.8 meV Å², the geometric mean of three principal values that run from 2.0 to 12. That is an exchange stiffness A of 0.02 pJ/m.", "The remaining notes are on the crystal's structure and ground state.", "The ground state's moments on plutonium are the spins alone, without the orbital moments that spin–orbit coupling brings. The real moments on plutonium, and their order, may be quite different, or they may vanish.", "The magnetic order is undecided, since the lowest states are too close to rank with confidence."]}, "run_times": {"this_property": ["r²SCAN+U single point, 12 runs (spin-polarised): from 41 s to 2.4 min (both of those: 28 atoms, 12 k-points) on 16 vCPUs (Intel Xeon), summing to 15 min.", "r²SCAN+U single point (14 atoms, 30 k-points, spin-polarised): 2.4 min on 4 vCPUs (Intel Xeon).", "UppASD, classical Heisenberg Monte Carlo temperature scan with the model's ground state and spin waves (2 spins and 12 couplings per cell, supercells of some thousands of spins): 21 s on 16 vCPUs (AMD EPYC).", "Together these used 4.2 vCPU-hours."]}}